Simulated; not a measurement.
{"material": "amorphous SiO₂/largely crystalline HfO₂ with an oxide layer of 75% Mg and 25% Ge", "family": "dipole layers between amorphous silica and largely crystalline hafnia", "design": {"dopant": "Ge", "codopant": "Mg", "share": 75}, "added_cations_1e14_per_cm2": {"Ge": 1.81, "Mg": 5.44}, "method": "Learned potentials made this structure. NEP89 quenched the two films, and PET-MAD relaxed them, and then, with every mass set to 25 u, melted the middle of the stack at 5000 K, held it at 3200 K for 4.5 ps, cooled it to 1400 K in 9 ps and then to 100 K, and relaxed it. r²SCAN at 500 eV (PAW, Γ point, dipole correction) then relaxed it for up to 12 steps, towards 0.12 eV/Å. Atoms tagged 0 stayed where the potentials put them, and those tagged 2 moved as one body. The undoped stacks' and crystalline oxides' values were calculated beforehand in the DFT code, with the same PAW files. A threshold shift is the vacuum step of a blank, which is the same stack with a layer of HfO₂, less this stack's.", "check_against_measurements": "This method missed its check: for six elements, differences between mean shifts were 0.32 V off, where 0.25 was allowed and predicting no change gives 0.44. That supports a large change's direction, and not its size. The other quantities are unchecked. No measured shift was compared for Ge.", "limits": "There is no silicon channel, gate metal or fixed charge, and the layer was put at the interface by hand. The potentials have no explicit long-range electrostatics. PET-MAD's energies favour large dipoles more than r²SCAN's do, so it probably exaggerates differences between layers. The slab's free faces can set its gap. The melt's height is fixed by an assumed volume for each oxide, which the added thickness mostly repeats.", "note": "This is one small glass. Its step scatters from glass to glass by 0.6 to 1.2 V, depending on the layer, so only the mean of many is a prediction. A state's shares are as the DFT code divides it among the atoms, and another division would give other shares.", "zero_of_the_shifts": "The blank only adds HfO₂ to HfO₂, which should shift nothing, yet its vacuum step lies 0.26 ± 0.05 V from that of the stack with no layer, for an unknown cause. So the zero of these shifts is unsure by about that much, and those from the blank were mostly more negative than the measured ones.", "threshold_shift_of_all_cells_V": {"mean": -0.305, "standard_error": 0.086, "cells": 127, "mean_from_the_stack_with_no_layer": -0.042}, "r2SCAN": {"vacuum_step_hafnia_less_silica_eV": -2.287, "slab_gap_eV": 3.072, "highest_filled_state_shares": {"Si": 0.03, "O": 0.95, "Hf": 0.0, "Mg": 0.02, "Ge": 0.0}, "lowest_empty_state_shares": {"Si": 0.03, "O": 0.55, "Hf": 0.14, "Mg": 0.04, "Ge": 0.23}, "threshold_shift_V": 0.265, "largest_force_left_eV_per_angstrom": 0.119, "dopants": {"Ge": {"effective_coordination_number": 3.92, "oxygen_bond_angstrom": 1.76, "share_of_its_oxygens_on_Si": 0.43, "share_of_its_oxygens_on_Hf": 0.57}, "Mg": {"effective_coordination_number": 4.24, "oxygen_bond_angstrom": 2.049, "share_of_its_oxygens_on_Si": 0.65, "share_of_its_oxygens_on_Hf": 0.65}}, "Si_O_Si_bridges": 38, "oxygens_on_one_Si": 20, "O_O_bonds": 0}, "structure_from_the_learned_potentials": {"cell_angstrom": [10.5, 10.5, 28.0], "elements": "Si O Si O Si O Si Si O O O Si O Si O O O Si O O O O Si O Si O O O O Si O O O O O O Si Si Si Si Si O O O O O Si O O O O O O O O O Si O O O Si Si O O O Si O Si O O Si Si O O Hf Hf O O Hf O Hf O O O O Hf Hf O Hf O Hf O O Hf O O O O O Hf O Hf O O O O Hf O O O O Hf O O Hf O O Hf Hf O O Hf O Hf Hf O Hf O O O Hf O O O Hf O O O O O O Hf Hf O O Mg O Mg O O Mg Mg Ge O O O Mg O O Mg O Ge", "tags": "010100001111110111111101100110010010111010000111100000100001010011010010121221122121122112221112211121211111221211112211122212121221221222121222111111111111111111", "positions_angstrom": [[3.743, 9.258, 7.178], [5.033, 3.602, 11.028], [0.996, 9.025, 6.336], [1.83, 10.206, 9.956], [5.669, 6.847, 7.344], [3.729, 0.395, 7.391], [1.188, 6.043, 6.017], [9.689, 3.949, 5.785], [2.228, 7.383, 13.018], [0.427, 4.751, 16.942], [8.541, 3.064, 9.79], [8.771, 1.618, 9.218], [1.515, 7.58, 10.305], [1.349, 4.062, 10.736], [6.398, 7.084, 8.769], [6.693, 4.338, 13.049], [2.722, 1.638, 15.982], [7.461, 4.5, 14.458], [7.882, 9.837, 12.131], [9.573, 0.843, 10.479], [6.913, 5.833, 15.228], [1.821, 5.239, 11.753], [3.985, 4.706, 6.138], [0.579, 2.934, 11.576], [1.291, 0.826, 16.192], [5.349, 4.508, 5.212], [6.988, 3.467, 7.046], [6.865, 1.813, 12.087], [3.579, 9.818, 12.01], [10.188, 5.199, 8.451], [9.614, 4.097, 7.413], [3.568, 1.519, 10.795], [8.946, 6.193, 8.735], [3.477, 3.138, 6.376], [0.239, 4.724, 9.836], [4.702, 2.614, 8.458], [3.108, 3.132, 15.517], [7.753, 8.233, 12.155], [4.036, 2.855, 9.967], [4.295, 1.884, 7.074], [7.866, 0.791, 12.799], [2.595, 9.152, 6.028], [4.532, 5.652, 7.388], [8.241, 4.316, 5.08], [0.747, 9.041, 7.947], [2.617, 3.65, 9.813], [2.312, 6.768, 11.487], [8.178, 7.77, 10.669], [1.427, 10.098, 15.132], [8.18, 1.117, 6.042], [0.695, 7.567, 5.67], [9.844, 1.242, 8.051], [0.072, 10.287, 5.848], [0.232, 5.026, 5.199], [1.293, 0.656, 12.172], [2.716, 5.594, 5.613], [6.854, 4.629, 5.894], [5.634, 1.477, 6.261], [7.288, 1.22, 8.452], [9.372, 1.434, 12.966], [9.772, 1.103, 6.4], [10.438, 1.44, 11.725], [5.046, 8.304, 6.841], [3.22, 8.6, 8.571], [7.058, 5.455, 10.635], [7.67, 6.576, 9.674], [6.85, 6.189, 6.404], [1.752, 8.791, 9.208], [0.929, 5.877, 7.628], [10.278, 2.436, 5.601], [2.581, 0.301, 11.244], [7.044, 1.832, 6.956], [3.939, 9.493, 17.24], [3.071, 3.161, 20.907], [2.374, 8.769, 16.333], [1.822, 6.653, 22.494], [5.925, 4.908, 22.918], [8.528, 6.591, 17.34], [8.621, 10.155, 18.748], [0.676, 4.904, 22.92], [1.823, 3.156, 22.494], [1.373, 10.341, 17.527], [8.32, 3.155, 20.908], [8.521, 3.093, 17.755], [6.932, 8.892, 18.649], [9.734, 8.404, 21.39], [7.072, 3.156, 22.494], [3.926, 6.813, 11.27], [10.438, 3.222, 18.202], [0.678, 8.404, 22.914], [4.485, 8.408, 21.389], [5.6, 10.157, 21.104], [0.222, 2.064, 16.252], [4.218, 8.206, 12.874], [4.556, 6.186, 13.916], [0.678, 1.406, 22.917], [8.319, 6.659, 20.907], [4.296, 1.303, 19.274], [9.073, 4.898, 14.554], [3.684, 6.781, 18.49], [3.119, 4.909, 22.866], [5.272, 7.108, 15.591], [0.348, 6.652, 21.104], [5.576, 2.991, 17.635], [1.807, 7.535, 18.15], [9.568, 8.337, 19.195], [5.296, 10.132, 18.561], [6.841, 4.97, 19.317], [0.35, 3.156, 21.103], [3.069, 10.155, 20.906], [5.569, 6.743, 17.619], [9.735, 4.904, 21.391], [4.015, 4.954, 19.279], [4.64, 2.787, 14.818], [3.565, 3.113, 18.637], [9.911, 1.229, 19.275], [8.37, 1.409, 22.865], [1.821, 10.154, 22.491], [8.785, 6.966, 15.216], [1.744, 2.379, 18.693], [0.112, 7.329, 15.966], [9.735, 1.406, 21.39], [5.927, 1.406, 22.919], [7.071, 6.657, 22.493], [7.159, 3.048, 19.049], [3.12, 8.406, 22.864], [0.03, 6.544, 17.919], [3.119, 1.408, 22.859], [4.451, 8.403, 19.379], [8.366, 4.907, 22.862], [4.485, 4.907, 21.39], [10.058, 4.966, 19.275], [8.37, 8.406, 22.866], [8.319, 10.158, 20.908], [7.297, 6.813, 18.86], [5.599, 3.156, 21.105], [3.07, 6.656, 20.907], [5.928, 8.409, 22.916], [7.268, 3.1, 15.294], [0.346, 10.155, 21.104], [4.164, 8.678, 14.807], [4.487, 1.406, 21.388], [7.073, 10.156, 22.495], [5.598, 6.658, 21.102], [7.04, 8.386, 15.528], [5.581, 5.762, 11.918], [7.272, 0.554, 14.302], [7.165, 3.549, 10.95], [8.708, 10.222, 16.744], [3.338, 3.991, 16.844], [2.656, 5.914, 14.394], [0.154, 3.8, 15.207], [5.919, 2.332, 16.064], [2.113, 3.97, 14.551], [6.984, 0.96, 18.985], [8.676, 7.636, 13.364], [5.393, 2.794, 12.851], [3.312, 6.786, 16.299], [6.193, 7.795, 12.457], [1.535, 0.433, 19.346], [5.985, 0.584, 16.485], [7.329, 10.101, 15.732]]}, "structure_after_r2SCAN": {"cell_angstrom": [10.5, 10.5, 28.0], "elements": "Si O Si O Si O Si Si O O O Si O Si O O O Si O O O O Si O Si O O O O Si O O O O O O Si Si Si Si Si O O O O O Si O O O O O O O O O Si O O O Si Si O O O Si O Si O O Si Si O O Hf Hf O O Hf O Hf O O O O Hf Hf O Hf O Hf O O Hf O O O O O Hf O Hf O O O O Hf O O O O Hf O O Hf O O Hf Hf O O Hf O Hf Hf O Hf O O O Hf O O O Hf O O O O O O Hf Hf O O Mg O Mg O O Mg Mg Ge O O O Mg O O Mg O Ge", "tags": "010100001111110111111101100110010010111010000111100000100001010011010010121221122121122112221112211121211111221211112211122212121221221222121222111111111111111111", "positions_angstrom": [[3.743, 9.258, 7.178], [4.995, 3.684, 10.957], [0.996, 9.025, 6.336], [1.864, 10.255, 9.923], [5.669, 6.847, 7.344], [3.729, 0.395, 7.391], [1.188, 6.043, 6.017], [9.689, 3.949, 5.785], [2.221, 7.389, 12.946], [0.364, 4.695, 16.756], [8.569, 3.066, 9.778], [8.766, 1.615, 9.209], [1.469, 7.615, 10.281], [1.327, 4.057, 10.72], [6.398, 7.084, 8.769], [6.638, 4.255, 12.957], [2.621, 1.523, 15.724], [7.409, 4.432, 14.351], [7.907, 9.833, 12.095], [9.56, 0.834, 10.47], [6.865, 5.77, 15.113], [1.837, 5.23, 11.727], [3.985, 4.706, 6.138], [0.557, 2.938, 11.57], [1.182, 0.74, 15.986], [5.349, 4.508, 5.212], [6.988, 3.467, 7.046], [6.837, 1.788, 11.941], [3.583, 9.853, 11.972], [10.188, 5.199, 8.451], [9.614, 4.097, 7.413], [3.576, 1.591, 10.866], [8.946, 6.193, 8.735], [3.477, 3.138, 6.376], [0.221, 4.755, 9.852], [4.702, 2.614, 8.458], [3.036, 3.02, 15.322], [7.739, 8.237, 12.078], [4.007, 2.888, 9.936], [4.295, 1.884, 7.074], [7.829, 0.802, 12.708], [2.595, 9.152, 6.028], [4.532, 5.652, 7.388], [8.241, 4.316, 5.08], [0.747, 9.041, 7.947], [2.561, 3.623, 9.762], [2.283, 6.772, 11.42], [8.185, 7.814, 10.595], [1.294, 9.991, 14.95], [8.18, 1.117, 6.042], [0.695, 7.567, 5.67], [9.844, 1.242, 8.051], [0.072, 10.287, 5.848], [0.232, 5.026, 5.199], [1.273, 0.663, 12.158], [2.716, 5.594, 5.613], [6.854, 4.629, 5.894], [5.634, 1.477, 6.261], [7.288, 1.22, 8.452], [9.326, 1.459, 12.938], [9.772, 1.103, 6.4], [10.414, 1.444, 11.71], [5.046, 8.304, 6.841], [3.22, 8.6, 8.571], [7.086, 5.476, 10.64], [7.675, 6.586, 9.655], [6.85, 6.189, 6.404], [1.754, 8.822, 9.2], [0.929, 5.877, 7.628], [10.278, 2.436, 5.601], [2.574, 0.344, 11.235], [7.044, 1.832, 6.956], [3.825, 9.431, 17.111], [3.011, 3.125, 20.736], [2.286, 8.702, 16.152], [1.762, 6.616, 22.322], [5.865, 4.871, 22.746], [8.469, 6.547, 17.214], [8.558, 10.115, 18.571], [0.616, 4.867, 22.748], [1.763, 3.119, 22.322], [1.28, 10.283, 17.334], [8.26, 3.118, 20.736], [8.469, 3.059, 17.616], [6.87, 8.852, 18.483], [9.674, 8.367, 21.218], [7.012, 3.119, 22.322], [3.888, 6.826, 11.159], [10.393, 3.174, 18.013], [0.618, 8.367, 22.742], [4.425, 8.371, 21.218], [5.539, 10.12, 20.932], [0.147, 2.006, 16.075], [4.218, 8.206, 12.749], [4.53, 6.126, 13.756], [0.617, 1.369, 22.745], [8.259, 6.622, 20.735], [4.243, 1.262, 19.105], [9.016, 4.842, 14.41], [3.617, 6.749, 18.318], [3.058, 4.872, 22.694], [5.217, 7.038, 15.436], [0.288, 6.615, 20.932], [5.512, 2.937, 17.466], [1.74, 7.478, 17.996], [9.529, 8.324, 19.038], [5.223, 10.082, 18.395], [6.754, 4.927, 19.176], [0.29, 3.119, 20.932], [3.009, 10.118, 20.734], [5.506, 6.702, 17.468], [9.675, 4.867, 21.219], [3.925, 4.917, 19.1], [4.585, 2.694, 14.658], [3.506, 3.065, 18.468], [9.862, 1.176, 19.105], [8.309, 1.372, 22.694], [1.761, 10.117, 22.319], [8.734, 6.901, 15.081], [1.688, 2.322, 18.514], [0.061, 7.267, 15.822], [9.675, 1.37, 21.218], [5.867, 1.369, 22.747], [7.011, 6.62, 22.321], [7.089, 3.003, 18.88], [3.059, 8.369, 22.692], [-0.026, 6.488, 17.761], [3.059, 1.371, 22.687], [4.404, 8.351, 19.222], [8.306, 4.87, 22.69], [4.425, 4.87, 21.219], [10.04, 4.913, 19.108], [8.31, 8.37, 22.694], [8.259, 10.121, 20.736], [7.203, 6.764, 18.692], [5.538, 3.12, 20.933], [3.01, 6.62, 20.735], [5.868, 8.372, 22.745], [7.224, 3.051, 15.211], [0.286, 10.118, 20.932], [4.16, 8.635, 14.681], [4.427, 1.369, 21.216], [7.013, 10.12, 22.323], [5.538, 6.621, 20.931], [6.977, 8.332, 15.38], [5.512, 5.698, 11.826], [7.14, 0.566, 14.181], [7.186, 3.576, 10.915], [8.642, 10.181, 16.568], [3.251, 3.864, 16.661], [2.629, 5.828, 14.224], [0.102, 3.733, 15.012], [5.855, 2.25, 15.901], [2.065, 3.886, 14.363], [6.927, 0.922, 18.83], [8.664, 7.599, 13.259], [5.311, 2.709, 12.691], [3.248, 6.717, 16.127], [6.18, 7.805, 12.368], [1.44, 0.39, 19.145], [5.901, 0.502, 16.356], [7.25, 10.048, 15.572]]}, "run_times": ["melt and quench of 2 cells with the learned potential PET-MAD, 64 runs (162 atoms): 1,965 to 5,062 s each on 4 vCPUs (AMD EPYC, Intel Xeon).", "r²SCAN relaxation, 128 runs (162 atoms): 95 to 1,274 s each on 16 vCPUs (AMD EPYC, Intel Xeon).", "HSE06 single point, 3 runs (162 atoms): 422 to 584 s each on 16 vCPUs (AMD EPYC)."]}